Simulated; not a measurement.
{"formula": "TlGdSiS4", "space_group": "P2_1", "property": "electric field gradients and quadrupole couplings", "method": {"name": "r²SCAN+rVV10", "program": "dft", "known_error": "In our tests on 74 crystals, none a known magnet or with a U, 83 quadrupole couplings lay typically 10% from the measured ones, but small ones can be far off, and in four salts with nearly degenerate d orbitals Fe's Mössbauer splittings were mostly 1.6 to 3 times too large."}, "notes": ["The gradients are for atoms at rest. Vzz is the tensor's principal value of largest size. A coupling is the size of eQVzz/h, for the isotope's tabulated quadrupole moment Q (Stone, IAEA, INDC(NDS)-0833, 2021). A site's number counts its element's sites in the structure's order.", "Spin–orbit coupling is left out, which can move the gradients at and beside Tl and Gd. In our tests it moved some heavy elements' by next to nothing, and Bi's in Bi₂Se₃ by over half.", "The gradient at Gd is less sure than the known error says: in our tests on three metals, Gd's was 0.4 to 1.6 times the measured one.", "We haven't compared a gradient at Tl with measurement, so the known error doesn't cover it.", "The gradients are those of the magnetic state, whose order, uneven filling of the orbitals or slight distortion can give a site a gradient or an asymmetry that the structure's symmetry forbids. Where it makes a site's atoms differ, the largest is given. An NQR line leaves out the hyperfine field of that order, which would split it.", "The remaining notes are on the crystal's structure and ground state.", "The gap in r²SCAN+rVV10 is typically 20 to 30% too narrow, by our tests.", "With spin–orbit coupling a gap in r²SCAN+rVV10 is usually too narrow, so it needn't be nearer the real one than the gap without.", "r²SCAN+rVV10 can choose the wrong magnetic order, or give one to a crystal that really has none."], "caution": "Some of these results are doubtful; see the notes after them.", "structure": {"cell": {"a": 6.39, "b": 6.564, "c": 8.574, "beta": 108.3}, "sites": [["Tl", "2a", 0.2352, 0, 0.432], ["Gd", "2a", 0.2675, 0.0166, 0.9476], ["Si", "2a", 0.2859, 0.4827, 0.1808], ["S", "2a", 0.0852, 0.4349, 0.9333], ["S", "2a", 0.0924, 0.4835, 0.3383], ["S", "2a", 0.4829, 0.7496, 0.2085], ["S", "2a", 0.4752, 0.7462, 0.7745]], "relaxed_in": "r²SCAN+rVV10", "starting_structure": "a guess, made by putting other elements into another crystal's structure, and relaxing or resizing it with learned potentials"}, "values": {"sites": {"Tl": {"Vzz_1e21_V_per_m2": 6.97, "asymmetry": 0.48}, "Gd": {"Vzz_1e21_V_per_m2": -7.3, "asymmetry": 0.97, "isotope": "155Gd", "quadrupole_coupling_size_MHz": 224, "highest_NQR_line_MHz": 129}, "Si": {"Vzz_1e21_V_per_m2": -1.17, "asymmetry": 0.51}, "S1": {"Vzz_1e21_V_per_m2": 8.98, "asymmetry": 0.32, "Vzz_axis": "towards a neighbouring Si", "isotope": "33S", "quadrupole_coupling_size_MHz": 15.1, "highest_NQR_line_MHz": 7.66}, "S2": {"Vzz_1e21_V_per_m2": 9.82, "asymmetry": 0.18, "Vzz_axis": "towards a neighbouring Si", "isotope": "33S", "quadrupole_coupling_size_MHz": 16.5, "highest_NQR_line_MHz": 8.29}, "S3": {"Vzz_1e21_V_per_m2": 8.07, "asymmetry": 0.08, "Vzz_axis": "towards a neighbouring Si", "isotope": "33S", "quadrupole_coupling_size_MHz": 13.5, "highest_NQR_line_MHz": 6.77}, "S4": {"Vzz_1e21_V_per_m2": 7.57, "asymmetry": 0.16, "Vzz_axis": "towards a neighbouring Si", "isotope": "33S", "quadrupole_coupling_size_MHz": 12.7, "highest_NQR_line_MHz": 6.37}}}, "ground_state": {"method": "r²SCAN+rVV10", "program": "dft", "energy_above_hull_meV_per_atom": 0, "magnetic_order": "antiferromagnetic", "kind_of_order_is_decided_in_this_method": false}, "notes_on_the_results": {"notes": ["By Löwdin's projections, S1's p orbital along the axis of Vzz holds 1.37 electrons, and the two across it 1.66 each on average; S2's p orbital along the axis of Vzz holds 1.36 electrons, and the two across it 1.66 each on average; S3's p orbital along the axis of Vzz holds 1.38 electrons, and the two across it 1.64 each on average. These counts move charge from anions to cations, so they compare only between sites with like neighbours, and to about 0.03 electron. In our tests such counts followed large changes of a gradient, but not always those of about 10%.", "Where the asymmetry is near 1, Vzz's sign and axis say little.", "The remaining notes are on the crystal's structure and ground state.", "The magnetic order is undecided, since the lowest states are too close to rank with confidence.", "The gap depends on the order: in r²SCAN+rVV10 and on the same k-points, another state, with a net moment of 7.0 μB per formula unit, has a gap that is 0.07 eV narrower."]}, "run_times": {"this_property": ["r²SCAN+rVV10 single point with electric field gradients (14 atoms, 120 k-points, spin-polarised): 79 s on 16 vCPUs (AMD EPYC).", "r²SCAN+rVV10 single point (14 atoms, 120 k-points, spin-polarised): 59 s on 16 vCPUs (AMD EPYC).", "Together these used 37 vCPU-minutes."]}}